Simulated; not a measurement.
{"formula": "Ta2Rh4Zn3", "space_group": "C2/m", "property": "optical response and colour of a metal", "method": {"name": "r²SCAN", "program": "dft", "known_error": "In our tests on 21 metals, its reflectance near 633 nm missed the measured one by 4 percentage points in the median, but by 19 to 28 in copper, TiN and AuAl₂, and in an earlier test by 38 in VN."}, "notes": ["The spectrum is that of independent particles, without local fields or spin–orbit coupling. The free electrons' damping isn't calculated, but taken as 0.1 eV. The transitions between bands are smeared by 0.1 eV, and their lifetimes, which would smooth peaks and dips, are left out.", "A reflectance is a flat surface's at normal incidence, and the colour is that of its mirror reflection in daylight. They and ε are means over polarisations. The film is free-standing and has that mean ε, and the sunlight is AM1.5G. The sphere is far smaller than the wavelength, and a value for a range is a mean over photon energy.", "The lowest plasmon is taken as the first energy at which ε₁ rises through zero with an ε₂ under 2, or under 5 if that zero is sharp. The strongest peak of energy loss can lie far higher. Over 8 eV ε₁ often grazes zero, so the plasmon can be many eV wide, and another zero could have counted. Its energy hasn't been tested against measurement."], "values": {"unscreened_plasma_energy_of_free_electrons_eV": 3.81, "least_unscreened_plasma_energy_over_polarisations_eV": 2.79, "polarisation_of_plasmon_and_onset": "in the direction in which the crystal conducts best", "lowest_plasmon_eV": 14.77, "interband_onset_eV": null, "reflectance_percent": {"450 nm": 53, "550 nm": 53, "633 nm": 54, "650 nm": 54}, "permittivity_at_633_nm": {"ε1": 9.0, "ε2": 25}, "interband_ε2": {"0.5 eV": 45, "0.75 eV": 36, "1 eV": 30, "1.25 eV": 22, "1.5 eV": 24, "2 eV": 25, "3 eV": 21, "5 eV": 11}, "colour_CIELAB": {"L*": 78, "a*": 1, "b*": 0, "C*": 1}, "sunlight_absorbed_by_an_opaque_piece_percent": 44, "daylight_through_a_10_nm_film_percent": 18, "width_of_hyperbolic_range_eV": 0.0, "absorption_of_a_small_sphere_in_water_um2_per_um3": {"400 to 700 nm": 10, "700 to 1350 nm": 4.1}, "mean_interband_ε2_from_800_to_2500_nm": 30}, "structure": {"cell": {"a": 8.134, "b": 3.991, "c": 8.177, "beta": 101.04}, "sites": [["Ta", "4i", 0.3274, 0, 0.7809], ["Rh", "4i", 0.0126, 0, 0.3294], ["Rh", "4i", 0.337, 0, 0.1099], ["Zn", "2a", 0, 0, 0], ["Zn", "4i", 0.3429, 0, 0.4436]], "relaxed_in": "r²SCAN", "starting_structure": "a calculated one from the Alexandria database"}, "ground_state": {"method": "r²SCAN", "program": "dft", "energy_above_hull_meV_per_atom": 61, "magnetic_order": "none"}, "notes_on_the_results": {"notes": ["The free electrons' plasma energy is 3.81 eV (4.9 at 31° from c, 3.4 along b and 2.8 at 42° from a). The plasmon is given for light polarised in the direction in which the crystal conducts best. That polarisation's ε₁ first rises through zero at 1.87 eV, but with an ε₂ of 20 that is too damped to count as a plasmon. The lowest zero that is sharp, or has little loss, is the plasmon at 14.77 eV.", "For light polarised in the direction in which the crystal conducts best, the ε₂ of the transitions between bands is already over 1 at 0.3 eV, the lowest energy that is looked at, so no onset is given. A clear window, in which it stays under 1 just above the plasmon, is looked for only where the plasmon lies under 5 eV.", "At 633 nm, depending on the polarisation, the reflectance runs from 53 to 55%, a contrast of 2 points.", "The absorption of a small sphere of it in water has no strong, clear peak between 0.5 and 5 eV, but rises to 47 μm² per μm³ by 5 eV. The sphere's plasmon needs ε₁ near −3.5 and a small ε₂.", "From 0.48 eV to 1.88 eV, ε₁ is negative for one polarisation and positive for another, and that is the widest of several such stretches. But to count as hyperbolic it has to be larger in size than ε₂ in both, and no such range is 0.05 eV wide. Within that stretch it comes nearest at 1.16 eV, where ε is −19 + 31i at 32° from c and 16 + 22i at 43° from a."]}, "run_times": {"this_property": ["r²SCAN single point with independent-particle optics (9 atoms, 540 k-points, 270-point k-mesh for the optics, 137 bands, k·p interpolation between the k-points): 51 s on 16 vCPUs (AMD EPYC)."]}}